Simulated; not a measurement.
{"formula": "Cs2K2NaReO6", "space_group": "C2/m", "property": "relaxed structure and formation energy", "method": {"name": "r²SCAN", "program": "dft", "known_error": "On oxides and halides in our tests, it missed measured formation enthalpies by 0.07 eV per atom and volumes by 1% on average. Its competing phases and elements may have used any of our builds. Put on one zero, their energies agreed within 0.13 meV per atom in nine of ten, but about one magnetic run in fifty ended in another state."}, "notes": ["A learned potential took the relaxation's first steps, and DFT finished it. No distortion of lower symmetry was looked for, except any that an order of spins or orbitals brings, so the crystal may be unstable against one.", "The values with spin–orbit coupling rest on a further run, with no atom moved. All the others leave it out.", "The hull is built from a list of measured and predicted phases of these elements, in the same method. Most of those were relaxed by a learned potential and then loosely by DFT, which in a few left the potential's cell as it was.", "In our tests the cohesive energies of 22 transition metals missed by 0.4 eV per atom on average, and a compound carries its elements' errors in proportion.", "A label such as O1 counts that element's sites, in the structure's order.", "Our list of phases has no other structure of this formula, so none was compared.", "The gap in r²SCAN is typically 20 to 30% too narrow, by our tests."], "structure": {"cell": {"a": 6.363, "b": 11.287, "c": 6.784, "beta": 118.45}, "sites": [["Cs", "4g", 0, 0.3279, 0], ["K", "4h", 0, 0.1685, 0.5], ["Na", "2a", 0, 0, 0], ["Re", "2d", 0, 0.5, 0.5], ["O", "4i", 0.3256, 0, 0.6581], ["O", "8j", 0.2092, 0.3819, 0.6976]], "relaxed_in": "r²SCAN", "before_relaxation": {"source": "a calculated one from the Open Quantum Materials Database", "space_group": "C2/m", "cell": {"a": 6.328, "b": 11.322, "c": 6.652, "beta": 117.03}, "sites": [["Cs", "4g", 0, 0.3248, 0], ["K", "4h", 0, 0.1668, 0.5], ["Na", "2a", 0, 0, 0], ["Re", "2d", 0, 0.5, 0.5], ["O", "4i", 0.3224, 0, 0.6667], ["O", "8j", 0.2095, 0.3811, 0.6986]]}}, "values": {"formation_energy_eV_per_atom": -1.789, "energy_above_hull_meV_per_atom": 38, "cohesive_energy_eV_per_atom": 4.18, "band_gap_eV": 2.49, "gap_is_direct": true, "least_direct_gap_eV": 2.49, "density_g_per_cm3": 5.03, "volume_Å3_per_atom": 17.85, "magnetic_order": "none", "formation_energy_with_spin_orbit_eV_per_atom": -1.783, "band_gap_with_spin_orbit_eV": 2.45, "least_direct_gap_with_spin_orbit_eV": 2.45, "dimensions_of_bonding": 3, "is_polar": false, "nearest_neighbours_Å": {"Re–O": 1.87, "Na–O": 2.41, "K–O": 2.63, "Cs–O": 2.82}, "neighbours": {"Cs": "6 O (2 at 2.82, 2 at 2.99 and 2 at 3.10 Å)", "K": "6 O (2 at 2.63, 2 at 2.77 and 2 at 2.81 Å)", "Na": "4 O at 2.41 Å [NaO₄, flat, with angles of 67, 113 and 180°]", "Re": "6 O (2 at 1.87 and 4 at 1.91 Å) [ReO₆ octahedron]", "O1": "1 Re at 1.87 Å, 2 K at 2.63 Å and 2 Cs at 2.82 Å", "O2": "1 Re at 1.91 Å, 1 Na at 2.41 Å, 2 K at 2.77 and 2.81 Å and 2 Cs at 2.99 and 3.10 Å"}, "shortest_distances_of_other_pairs_Å": {"Na–Re": 3.37, "Cs–K": 3.37, "Cs–Cs": 3.63, "K–K": 3.68, "Cs–Na": 3.7, "K–Re": 3.71, "K–Na": 3.89, "Cs–Re": 3.91}, "lowest_mixture_of_other_formulas": [{"formula": "K5ReO6", "space_group": "C2/m", "share_of_atoms": 0.4, "formation_energy_eV_per_atom": -1.845, "structure_is_by_analogy": true}, {"formula": "Cs3ReO5", "space_group": "Cmcm", "share_of_atoms": 0.375, "formation_energy_eV_per_atom": -1.981, "structure_is_by_analogy": true}, {"formula": "Na2O", "space_group": "Fm-3m", "share_of_atoms": 0.125, "formation_energy_eV_per_atom": -1.356, "structure_is_from": "the Materials Project"}, {"formula": "Cs5ReO6", "space_group": "C2/m", "share_of_atoms": 0.1, "formation_energy_eV_per_atom": -1.765, "structure_is_by_analogy": true}], "energy_above_that_mixture_meV_per_atom": 38}, "notes_on_the_results": {"notes": ["Through its 4 O, Na shares edges with 2 Re. Through its 6 O, Re shares edges with 2 Na. That count leaves out Cs and K.", "The formation energy is relative to bcc Cs, bcc K, bcc Na, hcp Re and O₂ molecules.", "No moments survive from a start with parallel spins.", "The band gap is direct, at the zone-boundary point k = (0, 1, 0). Here k is in the reciprocal axes of the conventional cell."]}, "run_times": {"relaxation_and_ground_state": ["The learned potential PET-MAD, first guess at the structure, which DFT may not use (12 atoms): 14 s on 4 vCPUs (AMD EPYC).", "r²SCAN single point, 3 runs (12 atoms): from 12 s (3×3×3 k-mesh) to 27 s (192 k-points) on 4 vCPUs (Intel Xeon), summing to 57 s.", "r²SCAN relaxation (12 atoms, 48 k-points, 4 steps): 13 s on 4 vCPUs (Intel Xeon).", "r²SCAN single point with band energies (12 atoms, 48 k-points, bands at 98 k-points): 10 s on 16 vCPUs (Intel Xeon).", "r²SCAN single point with band energies (12 atoms, 48 k-points, bands at 33 k-points): 17 s on 4 vCPUs (Intel Xeon).", "r²SCAN+SOC single point with band energies (12 atoms, 3×3×3 k-mesh, bands at 9 k-points): 9 s on 16 vCPUs (Intel Xeon).", "Together these used 12 vCPU-minutes."]}}